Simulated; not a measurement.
{"formula": "K2PrErS4", "space_group": "P2/m", "property": "refractive index and optical absorption", "method": {"name": "r²SCAN+rVV10 by independent particles, moved to HSE06's gap, without excitons, local fields, phonons or spin–orbit coupling", "program": "our DFT code", "known_error": "We have no test with 4f electrons held in the core, and in our tests on 54 other crystals with direct gaps over 1.2 eV, it missed the refractive index measured below the gap by 3% on average."}, "notes": ["The 4f electrons of Pr and Er are held in the core, so every transition from or to them is missing, and the real crystal can absorb light below these onsets.", "The onsets share the error of HSE06's gap. In our tests on six semiconductors with 4f electrons in the core, HSE06's gap was narrower than the measured one, mostly an edge of absorption, by 0.35 eV on average and by up to 0.6.", "The remaining notes are on the crystal's structure and ground state.", "Pr and Er are calculated as trivalent, with their 4f electrons held in the core, so those moments and levels are left out. Their PAW files are pslibrary's, regenerated with an added f projector that was set by agreement with VASP.", "The gap in r²SCAN+rVV10 is usually too narrow, but the 4f levels that are left out, above all Pr's and Tb's, can really lie inside a wide gap, and make the real one narrower still."], "structure": {"cell": {"a": 7.097, "b": 4.092, "c": 7.654, "beta": 107.97}, "sites": [["K", "1a", 0, 0, 0], ["K", "1e", 0.5, 0.5, 0], ["Pr", "1f", 0, 0.5, 0.5], ["Er", "1g", 0.5, 0, 0.5], ["S", "2m", 0.2489, 0, 0.7098], ["S", "2n", 0.2765, 0.5, 0.2956]], "relaxed_in": "r²SCAN+rVV10", "starting_structure": "a calculated one from the Alexandria database"}, "values": {"refractive_index_at_long_wavelengths": 2.17, "electronic_permittivity": 4.7, "refractive_index_at_589_nm": 2.27, "refractive_index_at_589_nm_by_polarisation": {"perpendicular to the ab plane": 2.18, "along b": 2.32, "along a": 2.33}, "birefringence_at_long_wavelengths": 0.117, "birefringence_at_589_nm": 0.149, "abbe_number": 14, "onset_of_direct_absorption_at_1_per_μm_eV": 3.58, "onset_above_band_gap_eV": 0.47, "onset_of_direct_absorption_at_10_per_μm_eV": 3.79, "direct_absorption_at_589_nm_per_μm": 0, "efficiency_of_an_ideal_solar_cell_0.5_μm_thick_by_direct_absorption_percent": 1.2}, "ground_state": {"method": "r²SCAN+rVV10", "program": "our DFT code", "energy_above_hull_meV_per_atom": 12, "magnetic_order_without_4f_moments": "none"}, "notes_on_the_results": {"notes": ["Every transition is moved up by 0.59 eV, which makes the least direct gap 3.12 eV, as in HSE06. That is also its band gap, to within 0.02 eV.", "The transition across r²SCAN+rVV10's least direct gap, at Γ, is weak: its Kane energy 2|p|²/m is 0.10 eV, as a mean over polarisations. That is summed over the 2 transitions within about 0.03 eV of the lowest. The first transition at that point whose mean Kane energy is 1 eV or more lies 0.65 eV higher.", "Direct absorption that is under 1 per μm, but can still matter in a thick piece, begins at the least direct gap of 3.12 eV.", "Some polarisation reaches 1 per μm at 3.52 eV, and at 3.67 eV all of them do, a spread of 0.15 eV. The first polarisation lies along b and the last at 7° from c, 90° apart.", "Up to 10 eV, the mean ε₂, smoothed by 0.1 eV, has peaks of 6.0 at 4.5 eV and 7.9 at 7.3 eV.", "Sunlight (AM1.5G) offers 1.3 mA/cm² above the band gap of 3.11 eV, of which a film 500 nm thick on a mirror, with no reflection at its front, absorbs 0.5. With only the radiative loss of a perfect absorber with that gap, a film's efficiency would be 1.2%."]}, "run_times": {"this_property": ["Our DFT code, HSE06 single point with band energies (8 atoms, 50 k-points, bands at 6 k-points): 74 s on 16 vCPUs (Intel Xeon).", "Our DFT code, r²SCAN+rVV10 single point with independent-particle optics (8 atoms, 80 k-points, 81 bands, k·p interpolation between the k-points): 79 s on 4 vCPUs (Intel Xeon).", "Our DFT code, r²SCAN+rVV10 single point with independent-particle optics (8 atoms, 80 k-points, 1 k-point for the optics, 28 empty bands): 37 s on 4 vCPUs (Intel Xeon).", "Together these used 27 vCPU-minutes."]}}